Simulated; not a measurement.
{"formula": "NaY2RuO6", "space_group": "P2_1/c", "property": "relaxed structure and formation energy", "method": {"name": "r²SCAN", "program": "dft", "known_error": "On oxides and halides in our tests, it missed measured formation enthalpies by 0.07 eV per atom and volumes by 1% on average. Its competing phases and elements may have used any of our builds. Put on one zero, their energies agreed within 0.13 meV per atom in nine of ten, but about one magnetic run in fifty ended in another state."}, "notes": ["A learned potential took the relaxation's first steps, and DFT finished it. No distortion of lower symmetry was looked for, except any that an order of spins or orbitals brings, so the crystal may be unstable against one.", "The hull is built from a list of measured and predicted phases of these elements, in the same method. Most of those were relaxed by a learned potential and then loosely by DFT, which in a few left the potential's cell as it was.", "In our tests the cohesive energies of 22 transition metals missed by 0.4 eV per atom on average, and a compound carries its elements' errors in proportion.", "A label such as O1 counts that element's sites, in the structure's order.", "The formation energy is relative to bcc Na, hcp Y (ferromagnetic in r²SCAN, unlike the real metal; the moments lower that metal by about 40 meV per Y atom), hcp Ru and O₂ molecules.", "Our list of phases has no other structure of this formula, so none was compared.", "The calculation leaves out spin–orbit coupling, which is strong on Ru, and can change or remove the moments, and with them the order and any gap.", "r²SCAN can choose the wrong magnetic order, or give one to a crystal that really has none."], "caution": "Some of these results are doubtful; see the notes after them.", "values": {"formation_energy_eV_per_atom": -2.652, "energy_above_hull_meV_per_atom": 12, "cohesive_energy_eV_per_atom": 5.92, "band_gap_eV": 1.5, "gap_is_direct": false, "least_direct_gap_eV": 1.6, "density_g_per_cm3": 5.45, "volume_Å3_per_atom": 12.13, "magnetic_order": "antiferromagnetic", "kind_of_order_is_decided_in_this_method": true, "net_moment_μB_per_formula_unit": 0.0, "dimensions_of_bonding": 3, "is_polar": false, "nearest_neighbours_Å": {"Ru–O": 1.94, "Na–O": 2.22, "Y–O": 2.23}, "neighbours": {"Na": "6 O (2 at 2.22, 2 at 2.29 and 2 at 2.31 Å) [NaO₆ octahedron, angles 82 to 98°]", "Y": "8 O (7 at 2.23 to 2.66 and 1 at 3.01 Å) [1 more O at 3.40 Å]", "Ru": "6 O (2 at 1.94, 2 at 1.96 and 2 at 1.97 Å) [RuO₆ octahedron]", "O1": "1 Ru at 1.94 Å, 1 Na at 2.22 Å and 3 Y (1 at 2.27, 1 at 2.59 and 1 at 2.66 Å)", "O2": "1 Ru at 1.97 Å, 3 Y (1 at 2.27, 1 at 2.44 and 1 at 3.01 Å) and 1 Na at 2.29 Å", "O3": "1 Ru at 1.96 Å, 2 Y at 2.23 and 2.27 Å and 1 Na at 2.31 Å"}, "shortest_distances_of_other_pairs_Å": {"Na–Y": 3.11, "Y–Ru": 3.19, "Y–Y": 3.76, "Na–Ru": 3.92}, "lowest_mixture_of_other_formulas": [{"formula": "Y5Ru2O12", "space_group": "C2/m", "share_of_atoms": 0.543, "formation_energy_eV_per_atom": -3.011, "structure_is_by_analogy": true}, {"formula": "Na2RuO4", "space_group": "P2_1/c", "share_of_atoms": 0.2, "formation_energy_eV_per_atom": -1.469, "structure_is_from": "the Materials Project"}, {"formula": "Y2O3", "space_group": "Ia-3", "share_of_atoms": 0.143, "formation_energy_eV_per_atom": -3.871, "structure_is_from": "the Materials Project"}, {"formula": "Na3RuO4", "space_group": "C2/m", "share_of_atoms": 0.114, "formation_energy_eV_per_atom": -1.598, "structure_is_from": "the Materials Project"}], "energy_above_that_mixture_meV_per_atom": 12}, "structure": {"cell": {"a": 5.364, "b": 5.777, "c": 9.367, "beta": 123.29}, "sites": [["Na", "2a", 0, 0, 0], ["Y", "4e", 0.217, 0.0729, 0.7419], ["Ru", "2d", 0.5, 0, 0.5], ["O", "4e", 0.1484, 0.1726, 0.4452], ["O", "4e", 0.2543, 0.718, 0.4161], ["O", "4e", 0.4105, 0.0681, 0.2719]], "relaxed_in": "r²SCAN", "before_relaxation": {"source": "a calculated one from the Open Quantum Materials Database", "space_group": "P2_1/c", "cell": {"a": 5.378, "b": 5.814, "c": 9.378, "beta": 123.54}, "sites": [["Na", "2a", 0, 0, 0], ["Y", "4e", 0.2178, 0.0763, 0.7436], ["Ru", "2d", 0.5, 0, 0.5], ["O", "4e", 0.1436, 0.1731, 0.4425], ["O", "4e", 0.2568, 0.7146, 0.4181], ["O", "4e", 0.4103, 0.0658, 0.2694]]}}, "notes_on_the_results": {"notes": ["Through its 6 O, Na shares faces with 2 Y, edges with 4 Y, and corners with 2 Y and 6 Ru. Through its 8 O, Y shares faces with 1 Na and 1 Ru, edges with 2 Na, 4 Y and 2 Ru, and corners with 1 Na, 6 Y and 1 Ru. Through its 6 O, Ru shares faces with 2 Y, edges with 4 Y, and corners with 6 Na and 2 Y.", "The relaxed crystal is itself among the listed phases, one built by analogy with a form of NaPr₂RuO₆.", "The band gap is indirect, from the zone-boundary point k = (0.5, 0.5, 0) to the zone-boundary point k = (0, 0, 0.5). The least direct gap lies at the zone-boundary point k = (0.5, 0.5, 0). Here k is in the reciprocal axes of the conventional cell.", "Without a U, the gap in r²SCAN of a compound with moments on an open d shell can be several times too narrow."]}, "run_times": {"relaxation_and_ground_state": ["The learned potential PET-MAD, first guess at the structure, which DFT may not use (20 atoms): 11 s on 4 vCPUs (AMD EPYC).", "r²SCAN single point, 7 runs (20 atoms): from 10 s (24 k-points, light settings) to 34 s (40 k-points, spin-polarised) on 4 vCPUs (Intel Xeon), summing to 2.3 min.", "r²SCAN single point, 8 runs (spin-polarised): from 12 s (40 atoms, 18 k-points, light settings) to 37 s (20 atoms, 160 k-points) on 16 vCPUs (Intel Xeon), summing to 2.5 min.", "r²SCAN relaxation (20 atoms, 40 k-points, spin-polarised, 6 steps): 15 s on 16 vCPUs (Intel Xeon).", "r²SCAN single point with band energies, 3 runs (20 atoms, 160 k-points, spin-polarised): from 17 s (bands at 17 k-points) to 37 s (bands at 159 k-points) on 16 vCPUs, summing to 90 s.", "Together these used 78 vCPU-minutes."]}}